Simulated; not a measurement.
{"formula": "TaPdPt", "space_group": "Ama2", "property": "relaxed structure and formation energy", "method": {"name": "r²SCAN", "program": "dft", "known_error": "On alloys and other crystals with few anions or none in our tests, it missed measured formation enthalpies by 0.05 eV per atom and volumes by 1.5% on average. Its competing phases and elements may have used any of our builds. Put on one zero, their energies agreed within 0.13 meV per atom in nine of ten, but about one magnetic run in fifty ended in another state."}, "notes": ["A learned potential took the relaxation's first steps, and DFT finished it. No distortion of lower symmetry was looked for, except any that an order of spins or orbitals brings, so the crystal may be unstable against one.", "The values with spin–orbit coupling rest on a further run, with no atom moved. All the others leave it out.", "The hull is built from a list of measured and predicted phases of these elements, in the same method. Most of those were relaxed by a learned potential and then loosely by DFT, which in a few left the potential's cell as it was.", "In our tests the cohesive energies of 22 transition metals missed by 0.4 eV per atom on average, and a compound carries its elements' errors in proportion.", "The states at the Fermi level are averaged over about 0.1 eV.", "The formation energy is relative to bcc Ta, fcc Pd (ferromagnetic in r²SCAN, unlike the real metal; the moments lower that metal by about 10 meV per Pd atom) and fcc Pt.", "Our list of phases has no other structure of this formula, so none was compared."], "structure": {"cell": {"a": 4.762, "b": 4.778, "c": 8.418}, "sites": [["Ta", "4b", 0.25, 0.238, 0], ["Pd", "4b", 0.25, 0.2307, 0.3324], ["Pt", "4b", 0.25, 0.2302, 0.6569]], "relaxed_in": "r²SCAN", "before_relaxation": {"source": "a guess, made by putting other elements into another crystal's structure, and relaxing or resizing it with learned potentials", "space_group": "Ama2", "cell": {"a": 4.742, "b": 4.812, "c": 8.359}, "sites": [["Ta", "4b", 0.25, 0.2259, 0], ["Pd", "4b", 0.25, 0.2075, 0.3337], ["Pt", "4b", 0.25, 0.2085, 0.6599]]}}, "values": {"formation_energy_eV_per_atom": -0.664, "energy_above_hull_meV_per_atom": 0, "cohesive_energy_eV_per_atom": 6.58, "band_gap_eV": 0.0, "states_at_fermi_level_per_eV_per_atom": 0.38, "unenhanced_sommerfeld_coefficient_mJ_per_K2_per_mol_of_atoms": 0.89, "density_g_per_cm3": 16.73, "volume_Å3_per_atom": 15.96, "magnetic_order": "none", "formation_energy_with_spin_orbit_eV_per_atom": -0.657, "band_gap_with_spin_orbit_eV": 0.0, "states_at_fermi_level_with_spin_orbit_per_eV_per_atom": 0.38, "dimensions_of_bonding": 3, "is_polar": true, "nearest_neighbours_Å": {"Ta–Pt": 2.7, "Pd–Pt": 2.73}, "neighbours": {"Ta": "5 Pt at 2.70 to 2.89 Å, 5 Pd (1 at 2.74, 2 at 2.77 and 2 at 2.80 Å) and 4 Ta (2 at 3.29 and 2 at 3.45 Å)", "Pd": "5 Pt (1 at 2.73 and 4 at 2.81 Å), 5 Ta (1 at 2.74, 2 at 2.77 and 2 at 2.80 Å) and 2 Pd at 3.24 Å", "Pt": "5 Ta at 2.70 to 2.89 Å, 5 Pd (1 at 2.73 and 4 at 2.81 Å) and 2 Pt at 3.24 Å"}, "lowest_mixture_of_other_formulas": [{"formula": "Ta2Pd3Pt2", "space_group": "C2/m", "share_of_atoms": 0.778, "formation_energy_eV_per_atom": -0.626, "structure_is_by_analogy": true}, {"formula": "TaPt", "space_group": "P4/mmm", "share_of_atoms": 0.222, "formation_energy_eV_per_atom": -0.69, "structure_is_by_analogy": true}], "energy_above_that_mixture_meV_per_atom": -24}, "notes_on_the_results": {"notes": ["No lower state came from starting with parallel spins."]}, "run_times": {"relaxation_and_ground_state": ["The learned potential PET-MAD, first guess at the structure, which DFT may not use (6 atoms): 14 s on 4 vCPUs (Intel Xeon).", "r²SCAN single point, 5 runs (6 atoms): from 11 s (360 k-points, light settings) to 25 s (972 k-points) on 4 vCPUs (AMD EPYC), summing to 81 s.", "r²SCAN relaxation (6 atoms, 448 k-points, 5 steps): 32 s on 4 vCPUs (AMD EPYC).", "r²SCAN single point with band energies (6 atoms, 448 k-points, bands at 357 k-points): 11 s on 16 vCPUs (AMD EPYC).", "r²SCAN single point with density of states (6 atoms, 216 k-points, 1,728-point k-mesh for the density of states): 23 s on 4 vCPUs (AMD EPYC).", "r²SCAN+SOC single point with density of states (6 atoms, 216 k-points, 1,728-point k-mesh for the density of states): 25 s on 16 vCPUs (AMD EPYC).", "Together these used 20 vCPU-minutes."]}}